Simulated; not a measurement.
{"formula": "Y2PdAu3Al4", "space_group": "P-4m2", "property": "orbital make-up of the electronic states", "method": {"name": "r²SCAN, with Löwdin's projections of the states", "program": "our DFT code", "known_error": "In our tests on 61 crystals, our DFT code and VASP agreed within 0.05 eV on a centre and 1 point on a share nine times in ten, but another choice of orbitals often changes a share by 10 to 60% of itself, and typically moves a centre by 0.1 eV, or by 0.3 for an early metal's d and 0.7 for a metal's p."}, "notes": ["Our DFT code projects the states on free atoms' orbitals, made orthogonal by Löwdin's method, and our own script averages over energy, so counts and shares are approximate.", "A shell's centre is the mean energy of the middle 80% of its filled states, over all its element's atoms, and its marks are the means around their 10% and 90% points. Its count includes its share of the bonds, so a formally empty shell has one too.", "Energies are from the Fermi level, and states are counted down to −12 eV, or −17 for Y 4d and Al 3p. A shell may have gaps between its marks, so its centre is a mean and needn't be a level. Weight in a distant band can pull a mark far out, and the centre too.", "Densities of states are of both spins, and are converged to about 5%, except beside narrow peaks and in dips. Those at the Fermi level are averaged over about 0.1 eV, so beside a steep edge they take in its tail.", "The rest of the states lies in shells that aren't named, such as most elements' outer s, or in no orbital, as between the atoms. Most metals' empty p shells aren't projected on, so their neighbours' counts and shares take in part of that weight.", "The d shell of Y is wide enough to take in part of the neighbours' states, so its weight in the filled states and at the Fermi level can be too high.", "These states are calculated without spin–orbit coupling, which would split Au 5d."], "values": {"filled_shells": {"Y 4d": {"electrons_per_atom": 2.0, "centre_eV": -2.29, "lower_mark_eV": -6.6, "upper_mark_eV": -0.3}, "Pd 4d": {"electrons_per_atom": 9.4, "centre_eV": -3.48, "lower_mark_eV": -5.1, "upper_mark_eV": -2.1}, "Au 5d": {"electrons_per_atom": 9.5, "centre_eV": -5.76, "lower_mark_eV": -6.7, "upper_mark_eV": -4.4}, "Al 3p": {"electrons_per_atom": 2.4, "centre_eV": -3.28, "lower_mark_eV": -7.1, "upper_mark_eV": -0.5}}, "states_at_the_fermi_level_per_eV_per_atom": 0.44, "mean_states_per_eV_per_atom_in_ranges_from_the_fermi_level": {"−1.5 to 0 eV": 0.49, "−0.3 to 0 eV": 0.44, "0 to 0.3 eV": 0.43, "0 to 1.5 eV": 0.37}, "shares_at_the_fermi_level_percent": {"Y 4d": 39, "Al 3p": 36, "Au 5d": 7, "Pd 4d": 6, "the rest": 13}, "states_at_the_fermi_level_per_eV_per_atom_of_its_element": {"Y 4d": 0.86, "Pd 4d": 0.25, "Au 5d": 0.097, "Al 3p": 0.4}}, "structure": {"cell": {"a": 4.272, "c": 10.5}, "sites": [["Y", "2g", 0, 0.5, 0.2486], ["Pd", "1a", 0, 0, 0], ["Au", "1b", 0.5, 0.5, 0], ["Au", "2g", 0, 0.5, 0.6371], ["Al", "1c", 0.5, 0.5, 0.5], ["Al", "1d", 0, 0, 0.5], ["Al", "2g", 0, 0.5, 0.8729]], "relaxed_in": "r²SCAN", "starting_structure": "a calculated one from the Alexandria database"}, "ground_state": {"method": "r²SCAN", "program": "our DFT code", "energy_above_hull_meV_per_atom": 16, "magnetic_order": "none"}, "notes_on_the_results": {"notes": ["Within 1.5 eV of the Fermi level the density of states, per eV and atom and averaged over about 0.1 eV, is highest (0.65) at −0.80 eV. It stays above half of that from −1.98 to +0.68 eV, which reaches beyond those 1.5 eV. Within 1.5 eV of the Fermi level it is lowest (0.30) at +0.75 eV."]}, "run_times": {"this_property": ["Our DFT code, r²SCAN single point with density of states (10 atoms, 256 k-points, 1,575-point k-mesh for the density of states): 27 s on 16 vCPUs (AMD EPYC)."]}}